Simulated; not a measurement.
{"formula": "InGaP2", "space_group": "P-4m2", "property": "point defect", "of": {"defect": "O on P's site"}, "method": {"name": "HSE06 supercell at one k-point, with the atoms relaxed from where r²SCAN left them after a search in PBEsol, and corrected for its size, with r²SCAN's changes of energy in a larger supercell of 96 atoms", "program": "VASP 6.6.1, with our DFT code for the band gap and the permittivities, and pydefect 0.10.1 for the correction", "known_error": "Twenty donors' levels were 0.13 eV from measured ones on average, but the eight deeper than 0.1 eV were 0.3 off and the worst 1.2; those tests had no larger supercell and no relaxation in the hybrid."}, "notes": ["Charges from +1 to −3 were calculated, in a supercell of 48 atoms whose images lie 10.6 Å apart. There, at one mean-value k-point, away from Γ, VASP relaxed 17 defect structures with PBEsol, and then, with r²SCAN, the best at each charge that the defect held. A relaxation stops, often at its first step in the second functional, once it is predicted to gain under 4 meV more in the first or 8 meV in the second, and that gain is counted. One that runs out of steps may have up to 50 meV left. The size correction (after Kumagai and Oba) uses a static permittivity of 12.2 to 12.3 by axis.", "Only the nearest neighbours are listed, so longer bonds may be left out.", "The remaining notes are on the crystal's structure and ground state.", "The gap in r²SCAN is typically 20 to 30% too narrow, by our tests."], "caution": "The crystal's structure or ground state is in some doubt; see the notes after the results.", "values": {"host_band_gap_eV": 1.76, "stable_charges": [1, -1], "further_charges_may_be_stable": true, "transition_levels": [{"charges": "+1/-1", "above_valence_band_eV": 1.08, "below_conduction_band_eV": 0.69}]}, "structure": {"cell": {"a": 4.002, "c": 5.718}, "sites": [["In", "1a", 0, 0, 0], ["Ga", "1c", 0.5, 0.5, 0.5], ["P", "2g", 0, 0.5, 0.2714]], "relaxed_in": "r²SCAN", "starting_structure": "an ordered model of a disordered alloy, made by putting other elements into a structure from the Materials Project or the Crystallography Open Database and relaxing it with the learned potential PET-OMat"}, "ground_state": {"method": "r²SCAN", "program": "our DFT code", "energy_above_hull_meV_per_atom": 29, "magnetic_order": "none"}, "notes_on_the_results": {"notes": ["VASP then relaxed the perfect cell and five of the defect's structures in HSE06, on the same lattice. The perfect cell's atoms moved by up to 0.01 Å, which gained 0.00 eV, and the defect's structures were given the same moves beforehand. The valence-band top is the perfect cell's highest level, moved by r²SCAN's step from its k-point to the true top. The gap of 1.76 eV is HSE06's by our DFT code on r²SCAN's structure, plus the 0.01 eV by which relaxing widened it at the cell's k-point.", "With r²SCAN, VASP also relaxed the states that are stable or nearly so in a larger supercell, of 96 atoms whose images lie 14.0 Å apart, and corrected them likewise. That changed their energies by +0.03 eV at +1, +0.03 eV at 0 and +0.08 eV at −1. HSE06 wasn't run in that cell, and its energies at those charges are given the same changes.", "As the Fermi level rises through the gap, the defect's charge goes from +1 to −1. (+1/−1) lies 1.08 eV above the valence-band top and 0.69 eV below the conduction-band bottom. It takes more than one electron at once, but there the charge 0 lies 0.06 eV higher, so near that a negative U isn't shown.", "Counting from the valence-band top, the study from r²SCAN's energies, in HSE06's gap of 1.75 eV on r²SCAN's structure, has (+1/−1) at 1.02 eV.", "At a charge of +1, it has 2 Ga at 2.15 Å and 2 In at 2.39 Å, where P had 2 Ga at 2.39 Å and 2 In at 2.53 Å. At a charge of −1, it has 2 Ga at 1.88 Å, where P had 2 Ga at 2.39 Å and 2 In at 2.53 Å, and lies 0.8 Å off the site.", "The defect's own relaxation in HSE06 gained 0.01 eV at +1, 0.01 eV at 0, 0.07 eV at −1, 0.06 eV at −2 and 0.04 eV at −3.", "The following capture's numbers are only for information, and aren't settled, since one of its two states isn't counted as stable. At a charge of −1 the defect can capture a hole from the valence-band top, which frees 1.01 eV. The atoms then move, by 7.4 amu^½ Å in mass-weighted distance, and give 0.62 eV to phonons, so the emission peaks at 0.39 eV. Of that relaxation, 0.04 eV is the correction for the cell's size, mostly for the ions' polarisation beyond it. The motion and its forces are only those within the cell. By the forces that set off that motion, the phonons' mean energy is 24 meV, and so the Huang–Rhys factor is 26. That makes the band 0.29 eV wide at half its height in the cold, and 0.43 eV at 300 K. The two states' parabolas cross 0.06 eV up, which is the classical barrier to capture without light. Any error in HSE06's gap passes into these energies. This capture is at the level (0/−1), 1.01 eV above the valence-band top and 0.75 eV below the conduction-band bottom. That isn't among the levels above, since the state at a charge of 0 misses being stable by 0.06 eV where it comes nearest. In that state, with one unpaired electron and 43% of the atoms' spin on two In and one O, it has 2 Ga at 2.08 Å and 2 In at 2.39 Å, where P had 2 Ga at 2.39 Å and 2 In at 2.53 Å.", "The remaining notes are on the crystal's structure and ground state.", "Another structure of this formula, one from Alexandria in space group I-42d, lies 17 meV per atom below the crystal."]}, "run_times": {"this_property": ["Our DFT code, r²SCAN single point (4 atoms, 96 k-points): 8 s on 4 vCPUs (Intel Xeon Platinum 8488C).", "Our DFT code, HSE06 single point with band energies (4 atoms, 245 k-points, bands at 1 k-point): 27 s on 16 vCPUs (AMD EPYC).", "Our DFT code, r²SCAN single point with band energies (4 atoms, 245 k-points, bands at 4 k-points): 6 s on 4 vCPUs (AMD EPYC).", "Our DFT code, r²SCAN DFPT Γ-point phonons, permittivity and Born charges with their ground state (4 atoms, 256 k-points, 864-point k-mesh for the density and further k-points of its own for the field's response): 58 s on 4 vCPUs (Intel Xeon 6975P-C).", "pydefect, finite-size charge corrections, 25 runs: 2 to 3 s each on 4 vCPUs, summing to 51 s.", "Its runs, timed or not, include those on the perfect crystal, and the semilocal search for the defect's structures."]}}